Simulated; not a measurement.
{"formula": "Y4GaSbN", "space_group": "Cmcm", "property": "Bader charges", "method": {"name": "r²SCAN, with Bader's analysis of the density", "program": "our DFT code", "known_error": "In our tests on over 100 crystals, our DFT code's and VASP's mean charges of an element differed by 0.01 e in the median, and by about 0.3 e at most, in perchlorates, where our DFT code's match a calculation with all the electrons."}, "notes": ["Sites are numbered by element in the order of the structure's list, and are given only where an element's atoms differ by 0.05 e or more.", "A Bader charge is not an oxidation state: in a salt it's usually smaller, and in an alloy it also counts how the atoms share the space.", "Our own script averages the atoms' charges, and gives any maximum of the density on a bond between two like atoms of a non-metal or metalloid to those atoms.", "Electrons between the atoms, as in an electride, count as an atom's unless the density has a maximum there.", "The values leave out spin–orbit coupling."], "caution": "The crystal's structure or ground state is in some doubt; see the notes after the results.", "structure": {"cell": {"a": 6.542, "b": 15.686, "c": 6.561}, "sites": [["Y", "4c", 0, 0.0802, 0.25], ["Y", "4c", 0, 0.411, 0.25], ["Y", "8d", 0.25, 0.25, 0], ["Ga", "4c", 0, 0.8861, 0.25], ["Sb", "4c", 0, 0.6073, 0.25], ["N", "4c", 0, 0.2451, 0.25]], "relaxed_in": "r²SCAN", "starting_structure": "a calculated one from the Alexandria database"}, "values": {"mean_charges_e": {"Y": 1.59, "Ga": -2.28, "Sb": -2.08, "N": -2.02}, "charges_of_unlike_sites_e": {"Y1": 1.65, "Y2": 1.57, "Y3": 1.57}, "mean_basin_volumes_Å3": {"Y": 17.2, "Ga": 40.6, "Sb": 43.5, "N": 15.3}}, "ground_state": {"method": "r²SCAN", "program": "our DFT code", "energy_above_hull_meV_per_atom": 85, "magnetic_order": "ferromagnetic", "kind_of_order_is_decided_in_this_method": false}, "notes_on_the_results": {"notes": ["The remaining notes are on the crystal's structure and ground state.", "The magnetic order is undecided, since the lowest states are too close to rank with confidence. DFT often gives a metal weak moments that the real one lacks, so this one's may not be real."]}, "run_times": {"this_property": ["Our DFT code, r²SCAN single point with Bader charges (14 atoms, 288 k-points, spin-polarised): 37 s on 16 vCPUs (AMD EPYC)."]}}